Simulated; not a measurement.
{"formula": "Ta3WCr8", "space_group": "P3m1", "property": "plasma frequency and Fermi velocity", "method": {"name": "r²SCAN", "program": "The DFT code and BoltzTraP2 26.3.1", "known_error": "In our tests on 28 metals, its plasma frequencies missed the measured ones by 13% in the median and were mostly too high, most of all in the magnets Fe and FeSn, at 1.7 and 2.6 times the measured."}, "notes": ["BoltzTraP2 interpolated the bands from 173 irreducible k-points. The sums over the Fermi surface are at 300 K, without spin–orbit coupling. The plasma frequency is Drude's, unscreened. All electrons are taken to have one mean free path λ, which isn't calculated. Correlations that make electrons heavier are left out.", "The remaining notes are on the crystal's structure and ground state.", "r²SCAN puts the magnetic metals Cr, Fe and Co too low in energy beside many of their compounds, so one that has been made can seem unstable, most of all where that element is among its competing phases."], "structure": {"cell": {"a": 4.849, "c": 7.947}, "sites": [["Ta", "1a", 0, 0, 0], ["Ta", "1a", 0, 0, 0.3829], ["Ta", "1b", "1/3", "2/3", 0.5053], ["W", "1b", "1/3", "2/3", 0.8854], ["Cr", "1c", "2/3", "1/3", 0.4444], ["Cr", "1c", "2/3", "1/3", 0.9418], ["Cr", "3d", 0.4965, 0.5035, 0.1919], ["Cr", "3d", 0.8365, 0.1635, 0.6946]], "relaxed_in": "r²SCAN", "starting_structure": "a calculated one from the Alexandria database"}, "values": {"plasma_frequency_eV": 2.93, "rms_fermi_velocity_1e5_m_per_s": 2.23, "resistivity_times_mean_free_path_1e-16_ohm_m2": 13.4, "lowest_plasma_frequency_eV": 2.92, "highest_plasma_frequency_eV": 2.95, "resistivity_times_mean_free_path_along_best_axis_1e-16_ohm_m2": 12.5, "resistivity_times_mean_free_path_along_worst_axis_1e-16_ohm_m2": 13.9}, "ground_state": {"method": "r²SCAN", "program": "dft", "energy_above_hull_meV_per_atom": 147, "magnetic_order": "none"}, "notes_on_the_results": {"notes": ["The plasma frequency is 2.92 eV in the ab plane and 2.95 along c, with a root mean square of 2.93. On their own k-mesh, these sums have 0.89 states per eV and atom at the Fermi level.", "The resistivity times λ is 13.9 × 10⁻¹⁶ Ω m² in the ab plane and 12.5 along c, with a harmonic mean of 13.4."]}, "run_times": {"this_property": ["r²SCAN single point with band energies (12 atoms, 320 k-points, bands at 69 k-points): 43 s on 4 vCPUs (AMD EPYC).", "r²SCAN single point with band energies, 2 runs (12 atoms, 320 k-points): 19 s (bands at 173 k-points) and 29 s (bands at 320 k-points) on 16 vCPUs (AMD EPYC).", "BoltzTraP2, band interpolation and Boltzmann transport, 2 runs (12 atoms, 10 bands): 4 s (173 irreducible k-points) and 5 s (69 irreducible k-points) on 4 vCPUs (Intel Xeon).", "Together these used 16 vCPU-minutes."]}}